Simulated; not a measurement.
{"formula": "BaHgSe2", "space_group": "Pmc2_1", "property": "point defect", "of": {"defect": "La on Ba's site", "site": ["Ba", "2a", 0, 0.1012, 0]}, "method": {"name": "DD-RSH-CAM supercell at one k-point, with the atoms held where r²SCAN+rVV10 left them after a search in PBEsol, and corrected for its size", "program": "VASP 6.6.1, with our DFT code for the band gap and the permittivities, and pydefect 0.10.1 for the correction", "known_error": "Seventeen donors' levels were 0.19 eV from measured ones on average, but the six deeper than 0.1 eV were 0.4 off and the worst 1.7."}, "notes": ["Charges from +1 to −1 were calculated, in a supercell of 64 atoms whose images lie 11.6 Å apart. There, at one mean-value k-point, away from Γ, VASP relaxed twelve defect structures with PBEsol, and then, with r²SCAN+rVV10, the best at each charge that the defect held. A relaxation stops, often at its first step in the second functional, once it is predicted to gain under 4 meV more in the first or 8 meV in the second, and that gain is counted. One that runs out of steps may have up to 50 meV left. The size correction (after Kumagai and Oba) uses a static permittivity of 13.6 to 16.4 by axis. Of two sites it is on the one that is lowest at a charge of +1, by 0.35 eV in PBEsol. Its other charges were started only there, and on another site its levels may differ.", "Only the nearest neighbours are listed, so longer bonds may be left out.", "A shallow level's depth isn't the hybrid's own, since the model takes its mass and permittivity from the study in r²SCAN.", "The remaining notes are on the crystal's structure and ground state.", "Without spin–orbit coupling, a narrow gap in r²SCAN+rVV10 of a compound of Sb, Te, Hg or Tl can be too wide as well as too narrow."], "caution": "Some of these results are doubtful; see the notes after them.", "values": {"host_band_gap_eV": 1.9, "stable_charges": [1, 0], "further_charges_may_be_stable": true, "transition_levels": [{"charges": "+1/0", "above_valence_band_eV": 1.88, "below_conduction_band_eV": 0.02, "kind": "shallow donor"}]}, "structure": {"cell": {"a": 4.374, "b": 14.906, "c": 7.608}, "sites": [["Ba", "2a", 0, 0.1012, 0], ["Ba", "2a", 0, 0.3916, 0.3201], ["Hg", "2b", 0.5, 0.1433, 0.5066], ["Hg", "2b", 0.5, 0.3515, 0.8395], ["Se", "2a", 0, 0.2263, 0.621], ["Se", "2b", 0.5, 0.0164, 0.2755], ["Se", "2b", 0.5, 0.2603, 0.1116], ["Se", "2b", 0.5, 0.4701, 0.6113]], "relaxed_in": "r²SCAN+rVV10", "starting_structure": "a measured one from the Crystallography Open Database"}, "ground_state": {"method": "r²SCAN+rVV10", "program": "our DFT code", "energy_above_hull_meV_per_atom": 0, "magnetic_order": "none"}, "notes_on_the_results": {"notes": ["VASP then ran DD-RSH-CAM on four of the defect's structures and on the perfect cell, with the atoms held. Those are the states that were stable in r²SCAN or might become so, with any other spin that lay lowest in PBEsol but that neither of the two could hold, and the hybrid hasn't tested any other charge. The valence-band top is the perfect cell's highest level, moved by r²SCAN's step from its k-point to the true top, and the gap of 1.9 eV is DD-RSH-CAM's by our DFT code. These values leave out spin–orbit coupling, which narrows the ground state's gap by 0.08 eV. DD-RSH-CAM's share of exact exchange falls from 100% at short range to 14% at long range, which is the inverse of the crystal's electronic permittivity, and is half way between at 0.4 Å.", "As the Fermi level rises through the gap, the defect's charge goes from +1 to 0. (+1/0) is shallow: no deeper state of its electron was found, and a hydrogen-like model with a calculated band mass of 0.35 free-electron masses binds it by roughly 0.023 eV. No negative state was found to be stable in the gap (though the crossing (+1/−1) lies only 0.09 eV inside the conduction band).", "Counting from the valence-band top, the study from r²SCAN+rVV10's energies, in HSE06's gap of 1.6 eV, has (+1/0) shallow, about 0.023 eV from the conduction-band bottom by a hydrogen-like model.", "At a charge of +1, it has 7 Se at 3.09 to 3.28 Å, where Ba had 7 Se at 3.28 to 3.43 Å.", "Where La has a partly filled d or f shell, its levels are less sure, since its structures and spins come from semilocal functionals, and a hybrid too can misplace such a shell. At a charge of −1 the extra electrons spread widely from each of the search's usual starting structures that settled in PBEsol, whose conduction band lies too low. So four distorted starting structures were relaxed again at a k-point where that band lies 0.27 eV higher. The lowest structure that kept those electrons localised gave no such state back at the usual k-point, with its atoms held. A DX centre isn't ruled out.", "These further numbers aren't settled. Another state at a charge of 0 isn't counted, since some of the charge is in a band. If it is counted, then by DD-RSH-CAM's own states, at +1, 0 and −1, (+1/0) lies 0.16 eV inside the conduction band. The energy of so spread an electron depends on the cell. At its one k-point, the perfect crystal's lowest empty level lies 0.52 eV above the conduction-band bottom, and the electron gains up to 0.20 eV by exchange with itself."]}, "run_times": {"this_property": ["Our DFT code, r²SCAN DFPT permittivity and Born charges with their ground state (16 atoms, 60 k-points, 180-point k-mesh for the density and further k-points of its own for the field's response): 4.8 min on 16 vCPUs (Intel Xeon).", "Our DFT code, RPA@r²SCAN dielectric matrix at one q-point with its ground state (16 atoms, 2 k-points, 2,070 empty bands, 150 eV screening cutoff): 79 s on 16 vCPUs (AMD EPYC).", "Our DFT code, DD-RSH-CAM single point (16 atoms, 30 k-points): 2.0 min on 32 vCPUs (AMD EPYC).", "Our DFT code, DD-RSH-CAM's screened stand-in single point with band energies (16 atoms, 30 k-points, bands at 2 k-points): 3.0 min on 32 vCPUs (AMD EPYC).", "Our DFT code, r²SCAN single point, 2 runs (16 atoms): 19 s (24 k-points) and 53 s (80 k-points) on 4 vCPUs (AMD EPYC).", "Our DFT code, r²SCAN single point with band energies (16 atoms, 24 k-points, bands at 44 k-points): 22 s on 16 vCPUs (Intel Xeon).", "Our DFT code, r²SCAN single point with band energies, 2 runs (16 atoms, 24 k-points): 22 s (bands at 7 k-points) and 26 s (bands at 8 k-points) on 4 vCPUs (AMD EPYC).", "Our DFT code, HSE06 single point with band energies (16 atoms, 30 k-points, bands at 2 k-points): 3.6 min on 32 vCPUs (Intel Xeon).", "Our DFT code, r²SCAN single point with band energies (16 atoms, 40 k-points, bands at 4 k-points): 28 s on 4 vCPUs (AMD EPYC).", "Our DFT code, r²SCAN DFPT Γ-point phonons, permittivity and Born charges with their ground state (16 atoms, 60 k-points, 180-point k-mesh for the density and further k-points of its own for the field's response): 4.5 min on 16 vCPUs (AMD EPYC).", "pydefect, finite-size charge corrections, 14 runs: 2 to 3 s each on 4 vCPUs, summing to 32 s.", "Its runs, timed or not, include those on the perfect crystal, and the semilocal search for the defect's structures."]}}